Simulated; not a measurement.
{"formula": "LaCu3O4", "space_group": "Pm-3n", "property": "a calculation that gave no result", "of": {"calculation": "the vibrations' shifts with pressure"}, "method": {"name": "the vibrations' shifts with pressure, for the crystal as relaxed in r²SCAN", "program": "dft"}, "notes": ["The remaining notes are on the crystal's structure and ground state.", "r²SCAN binds monovalent Cu in oxides too weakly against divalent Cu and the metal, by about 0.1 eV for each Cu atom in our test against measurement. So it makes Cu₂O unstable against CuO and Cu, though the real one is stable.", "Without a U, r²SCAN can turn an insulating oxide or halide with moments into a metal.", "r²SCAN can give a metal moments that are too large, or that the real one lacks, and can choose the wrong order."], "caution": "The crystal's structure or ground state is in some doubt; see the notes after the results.", "structure": {"cell": {"a": 5.747}, "sites": [["La", "2a", 0, 0, 0], ["Cu", "6c", 0.25, 0, 0.5], ["O", "8e", 0.25, 0.25, 0.25]], "relaxed_in": "r²SCAN", "starting_structure": "a calculated one from the Alexandria database"}, "ground_state": {"method": "r²SCAN", "program": "dft", "energy_above_hull_meV_per_atom": 65, "magnetic_order": "antiferromagnetic"}, "notes_on_the_results": {"notes": ["It was stopped before it finished.", "The remaining notes are on the crystal's structure and ground state.", "In its magnetic order, a distortion shifts atoms by up to 0.01 Å, which is averaged out in the structure that is given."]}, "run_times": {"this_calculation": ["r²SCAN relaxation in a fixed cell, 7 runs (32 atoms, 216 k-points, spin-polarised): from 1.9 min (3 steps) to 2.6 min (5 steps) on 16 vCPUs (AMD EPYC), summing to 15 min.", "r²SCAN finite-difference Γ-point phonons with their ground state, unfinished (32 atoms, 216 k-points, spin-polarised): 5.0 h on 16 vCPUs (Intel Xeon).", "Together these used 84 vCPU-hours."]}}